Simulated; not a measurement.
{"formula": "Cs2CaF4", "space_group": "I4/mmm", "property": "vacancy", "of": {"defect": "F vacancy", "site": ["F", "4e", 0, 0, 0.1513], "charge": 0}, "method": {"name": "r²SCAN supercell, relaxed in a fixed cell", "program": "dft", "known_error": "In 25 pure metals the vacancy's energy was 0.3 eV from the measured one on average and up to 1.1 eV off, and five vacancies other than O's in compounds with a gap were 0.2 to 1.1 eV too low; no alloy or metallic compound was checked, and of magnetic compounds only two oxides, whose O vacancies were 0.3 and 0.9 eV too high."}, "notes": ["It is in a supercell of 63 atoms that repeats every 12.1 Å.", "In the compound the chemical potential of F is at most its element's, and wherever it is lower, the vacancy costs less by as much.", "Only the neutral defect was calculated, though in a crystal with a gap a charged one may cost less.", "An element's sites are numbered in the order in which the structure lists them.", "The remaining notes are on the crystal's structure and ground state.", "The gap of a halide in r²SCAN is typically 25 to 35% too narrow, by our tests."], "structure": {"cell": {"a": 4.491, "c": 14.869}, "sites": [["Cs", "4e", 0, 0, 0.3508], ["Ca", "2a", 0, 0, 0], ["F", "4c", 0, 0.5, 0], ["F", "4e", 0, 0, 0.1513]], "relaxed_in": "r²SCAN", "starting_structure": "a calculated one from the Materials Project"}, "values": {"formation_energy_with_its_atom_put_in_its_element_eV": 6.52, "the_same_with_no_atom_moved_eV": 6.58, "element_as": "F₂ molecules", "change_of_net_moment_muB": 1.0}, "ground_state": {"method": "r²SCAN", "program": "dft", "energy_above_hull_meV_per_atom": 0, "magnetic_order": "none"}, "notes_on_the_results": {"notes": ["Of the sites that DFT relaxed, the cheapest is F2.", "Relaxing moves the nearest atom, Ca, by 0.04 Å outwards.", "The crystal's gap in r²SCAN is 7.04 eV, and the vacancy leaves 1.0 electrons in it, about 5.6 eV above the valence band.", "A learned potential (PET-OMat) gave DFT its first guesses, and found no other low minimum by pushing the atoms around this vacancy. Also relaxed: F1, 0.32 eV higher (its largest move is Cs's 0.07 Å and its highest filled level lies about 5.4 eV above the valence band)."]}, "run_times": {"this_property": ["The learned potential PET-OMat, relaxations of a supercell with a vacancy (62 atoms, 2 defect positions): 50 s on 16 vCPUs (AMD EPYC).", "r²SCAN relaxation in a fixed cell, 5 runs (4 k-points): from 22 s (63 atoms, 4 steps) to 33 s (62 atoms, 6 steps) on 16 vCPUs (Intel Xeon), summing to 2.4 min.", "r²SCAN single point, 5 runs: from 6 s (7 atoms, 36 k-points) to 1.9 min (62 atoms, 4 k-points, spin-polarised) on 4 vCPUs (Intel Xeon), summing to 5.6 min.", "r²SCAN single point, 4 runs (62 atoms, spin-polarised): from 19 s (4 k-points) to 61 s (16 k-points) on 16 vCPUs (Intel Xeon), summing to 2.2 min.", "Together these used 1.8 vCPU-hours.", "Its runs, timed or not, include those on the perfect crystal, but not any shared ones behind its element's energy."]}}